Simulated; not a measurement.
{"formula": "Sc3MgAg2", "space_group": "P4/mmm", "property": "plasma frequency and Fermi velocity", "method": {"name": "r²SCAN", "program": "The DFT code and BoltzTraP2 26.3.1", "known_error": "In our tests on 28 metals, its plasma frequencies missed the measured ones by 13% in the median and were mostly too high, most of all in the magnets Fe and FeSn, at 1.7 and 2.6 times the measured."}, "notes": ["BoltzTraP2 interpolated the bands from 385 irreducible k-points. The sums over the Fermi surface are at 300 K, without spin–orbit coupling. The plasma frequency is Drude's, unscreened. All electrons are taken to have one mean free path λ, which isn't calculated. Correlations that make electrons heavier are left out."], "values": {"plasma_frequency_eV": 4.2, "rms_fermi_velocity_1e5_m_per_s": 4.21, "resistivity_times_mean_free_path_1e-16_ohm_m2": 12.3, "lowest_plasma_frequency_eV": 3.79, "highest_plasma_frequency_eV": 4.39, "resistivity_times_mean_free_path_along_best_axis_1e-16_ohm_m2": 11.7, "resistivity_times_mean_free_path_along_worst_axis_1e-16_ohm_m2": 13.7}, "structure": {"cell": {"a": 3.445, "c": 10.655}, "sites": [["Sc", "1a", 0, 0, 0], ["Sc", "2g", 0, 0, 0.3156], ["Mg", "1d", 0.5, 0.5, 0.5], ["Ag", "2h", 0.5, 0.5, 0.1643]], "relaxed_in": "r²SCAN", "starting_structure": "a calculated one from the Alexandria database"}, "ground_state": {"method": "r²SCAN", "program": "dft", "energy_above_hull_meV_per_atom": 10, "magnetic_order": "none"}, "notes_on_the_results": {"notes": ["The plasma frequency is 4.39 eV in the ab plane and 3.79 along c, with a root mean square of 4.20. On their own k-mesh, these sums have 0.80 states per eV and atom at the Fermi level.", "The resistivity times λ is 11.7 × 10⁻¹⁶ Ω m² in the ab plane and 13.7 along c, with a harmonic mean of 12.3."]}, "run_times": {"this_property": ["r²SCAN single point with band energies, 2 runs (6 atoms, 384 k-points): 13 s (bands at 72 k-points) and 13 s (bands at 164 k-points) on 4 vCPUs (AMD EPYC).", "r²SCAN single point with band energies, 3 runs (6 atoms, 384 k-points): from 8 s (bands at 385 k-points) to 9 s (bands at 320 k-points) on 16 vCPUs (AMD EPYC), summing to 25 s.", "BoltzTraP2, band interpolation and Boltzmann transport, 3 runs (6 atoms, 6 bands): from 5 s (72 irreducible k-points) to 8 s (385 irreducible k-points) on 4 vCPUs (AMD EPYC), summing to 21 s.", "Together these used 9.8 vCPU-minutes."]}}